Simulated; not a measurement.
{"formula": "InNb(PO4)2", "space_group": "C2/m", "property": "Bader charges", "method": {"name": "r²SCAN, with Bader's analysis of the density", "program": "our DFT code", "known_error": "In our tests on over 100 crystals, our DFT code's and VASP's mean charges of an element differed by 0.01 e in the median, and by about 0.3 e at most, in perchlorates, where our DFT code's match a calculation with all the electrons."}, "notes": ["Sites are numbered by element in the order of the structure's list, and are given only where an element's atoms differ by 0.05 e or more.", "A Bader charge is not an oxidation state: in a salt it's usually smaller, and in an alloy it also counts how the atoms share the space.", "Our own script averages the atoms' charges, and gives any maximum of the density on a bond between two like atoms of a non-metal or metalloid to those atoms.", "The remaining notes are on the crystal's structure and ground state.", "The gap in r²SCAN is typically 20 to 30% too narrow, by our tests."], "structure": {"cell": {"a": 8.609, "b": 5.254, "c": 8.346, "beta": 91.72}, "sites": [["In", "2a", 0, 0, 0], ["Nb", "2c", 0, 0, 0.5], ["P", "4i", 0.353, 0, 0.7043], ["O", "4i", 0.2134, 0, 0.5805], ["O", "4i", 0.3067, 0, 0.8735], ["O", "8j", 0.0479, 0.2636, 0.3398]], "relaxed_in": "r²SCAN", "starting_structure": "a calculated one, made by putting other elements into a structure from the Materials Project or the Crystallography Open Database and relaxing it with the learned potential PET-OMat"}, "values": {"mean_charges_e": {"In": 0.94, "Nb": 3.02, "P": 3.88, "O": -1.47}, "charges_of_unlike_sites_e": {"O1": -1.42, "O2": -1.54, "O3": -1.45}, "mean_basin_volumes_Å3": {"In": 31.1, "Nb": 8.8, "P": 2.9, "O": 16.7}}, "ground_state": {"method": "r²SCAN", "program": "our DFT code", "energy_above_hull_meV_per_atom": 78, "magnetic_order": "none"}, "notes_on_the_results": {"notes": ["The basins leave out 5% of the cell, where the density is under 0.001 electrons per bohr³."]}, "run_times": {"this_property": ["Our DFT code, r²SCAN single point with Bader charges (12 atoms, 243 k-points): 27 s on 4 vCPUs (AMD EPYC)."]}}